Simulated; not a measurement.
{"fragment": "H", "formula": "H", "covered_by": "H*, 16 in the cell, or 10.2 a nm²", "face": "CoSi(100)", "about": "Part of a network of reactions for the thermal atomic layer deposition of CoSi on itself. The slab was cut from the crystal at rev-vdW-DF2's lattice (a = 4.419 Å), and is 7.5 Å thick, with its lowest 50% of atoms held and Co and Si outermost. In rev-vdW-DF2 it had the lowest surface energy, by only 1 to 3%, of 29 endings of 6 low-index faces that aren't polar, each in its smallest cell, at chemical potentials midway between those of the film's equilibria with its two neighbouring solids. In rev-vdW-DF2's tests of this slab with Cl, CO and an adatom, a finer k-mesh than the energies' moved an energy of adsorption by up to 0.008 eV (0.5%), a wider cell (where the site was the same) by 0.005 eV (0.3%), and more held layers by 0.01 eV (0.7%), where the percentages are of those energies' mean size. The clean slab has no moment in rev-vdW-DF2, but r²SCAN+rVV10 has a magnetic state that is 20 meV an atom lower, which isn't used.", "method": "Plane-wave PAW DFT in our DFT code. rev-vdW-DF2 made the structures and vibrations, from starts that learned potentials proposed, and r²SCAN+rVV10, optB88-vdW and RPBE are single points on those structures. optB88-vdW is close kin to rev-vdW-DF2, so their agreement shows little. RPBE has no dispersion, so it binds large fragments too weakly, to the slab and to each other. A star marks what is adsorbed. Energies are electronic, with no zero-point energy unless they say so. PET-MAD ran with D3 dispersion. The slab is Co64Si64, with its lowest 64 atoms held, in a cell of 1.56 nm² by 22.5 Å, with a dipole correction. Its k-mesh is 2×2 shifted for structures and 2×2 shifted for energies, which are extrapolated from a Gaussian smearing of 0.2 eV. Each energy had a search for lower electronic states. rev-vdW-DF2's also tested for a magnet, and the other methods have spin only where it found one. In a bond or a structure the slab's atoms are marked (s) and the layer's (l), and z is from the slab's highest atom under the layer alone. Atoms count as bonded within 1.22 times the sum of their covalent radii plus 0.1 Å, and hollows of different stacking aren't told apart. Wavenumbers are with the slab held still, so by the reduced mass the stretch of a bond to one of its atoms is too low, by up to about half where that atom is much the lighter. The layer is held still too, so the stretch of a heavy atom's bond to one of its light atoms can be several times too low. The layer's copies are spectators, and whatever the equation names is added to them. Every structure has that same count, which stay whole on the slab but are arranged anew, and its energy is taken against the layer alone, as its own search arranged it, which needn't be the lowest way. What is added can squeeze the spectators into the rest of a small cell, which can cost more than on a wide face at this coverage. Only a metal atom that is added, bare or in a complex, may bond to spectators, and not if one of its ligands is their like. Any other bond to one counts as another species, and so as another step. Whether such a layer would form, or last at a process's temperature, isn't tested here.", "the_layer_alone_in_rev-vdW-DF2": {"copies_by_their_bonds": {"H to 1 Co": 8, "H to 1 Co and 1 Si": 8}}, "known_errors": ["Against 9 binding energies of H, O and small molecules on Ru, Rh and Ir, derived from measurements, the mean absolute error was 0.33 eV (29% of the mean size) in rev-vdW-DF2, 0.49 (43%) in r²SCAN+rVV10, 0.33 (29%) in optB88-vdW and 0.29 (25%) in RPBE. In rev-vdW-DF2, all of them were too strong. RPBE's error is mostly that of NH₃ and two alkanes, which it binds too weakly or not at all. In rev-vdW-DF2, 7 differences between them of over 0.2 eV (0.61 on average) were 25% off, and 100% had the right sign. So rev-vdW-DF2 missed our pass mark (0.2 eV and 25%, with differences under 50% off and 85% right in sign). Trends between faces are barely tested. No measured case had a halogen, a precursor or a large ligand, or was on Mo or a compound.", "That check is of clean faces. Among spectators only two values were checked, water's binding among O on Ru and CO's barrier to burning among O on Rh (with 0.44 of a layer, against the measured 0.5), and the mean absolute error was 0.18 eV (20% of the mean size) in rev-vdW-DF2, 0.33 (37%) in r²SCAN+rVV10, 0.18 (21%) in optB88-vdW and 0.27 (30%) in RPBE. These are too few for a pass.", "A lower arrangement may exist. A fragment that is no step's reactant has seldom had such a start.", "Of 161 random states and tops on covered faces, a search twice as long from another seed found one lower by over 0.1 eV for 29 (18%), by 1.12 eV at most, and only a higher one for 25. It found one for 1 of the 2 that had none.", "In 14 random cases with no spin in the narrower cells, VASP's r²SCAN+rVV10 gave the saddles' heights over their two ends within 0.008 eV of this program's on average (1.0% of their mean size), and 0.04 eV at worst."], "search": "The learned potential PET-MAD relaxed 72 starts, and then 32 changes to the lowest. Some were set aside, as it bonded to a spectator (10 starts); a spectator rose out of contact with the slab (8 starts); two spectators came within bonding distance (4 starts). Another learned potential relaxed the lowest again. DFT relaxed 4 of the proposed structures.", "reaction": "0.5 H2(g) → H*", "its_energy_eV": {"covered": {"rev-vdW-DF2": 0.01, "r²SCAN+rVV10": -0.07, "optB88-vdW": 0.05, "RPBE": 0.15, "range": "0.22 eV, of values near zero (0.12 eV without RPBE)", "signs": "differ"}, "clean": {"rev-vdW-DF2": -0.22, "r²SCAN+rVV10": -0.29, "optB88-vdW": -0.19, "RPBE": -0.12}}, "rise_from_the_clean_face_eV": {"rev-vdW-DF2": 0.23, "r²SCAN+rVV10": 0.21, "optB88-vdW": 0.24, "RPBE": 0.27, "range": "0.06 eV, 25% of their mean size (0.03 eV without RPBE)", "signs": "agree"}, "in_rev-vdW-DF2": {"bonded": "H to 1 Co", "bonded_on_the_clean_face": "H to 1 Co and 1 Si", "bonds_to_the_slab_Å": {"H1–Co(s)": [1.48]}, "bader_charge_e": -0.13, "work_function_eV": {"the_layer_alone": 4.95, "with_it": 4.91}, "wavenumbers_cm-1": "307 532 1944", "to_the_nearest_spectators_Å": ["H1–H(l) 1.89", "H1–H(l) 3.24", "H1–H(l) 3.50"], "structure_Å": "H1 0.00 0.00 1.25; Co(s) -0.10 -0.78 0.00; H(l) 0.15 -1.88 1.13; H(l) -2.99 1.24 1.13; H(l) 3.26 1.26 1.13"}, "notes": ["Some of the clean face's values are from a cell of another width."], "run_times": ["a search for a fragment's layers with the learned potential PET-MAD (165 atoms): 6,448 s on 16 vCPUs (Intel Xeon).", "anneals by molecular dynamics, and relaxations with a learned potential, and not DFT (144 atoms): 47 s on one shared H100.", "relaxations with a learned potential, and not DFT, 2 runs (144 to 145 atoms): 1 s each on one shared H100.", "rev-vdW-DF2 relaxation of a slab in our DFT code, 8 runs (144 to 145 atoms): 123 to 362 s each on 16 vCPUs (AMD EPYC, Intel Xeon).", "rev-vdW-DF2 single point on a slab in our DFT code, with a search for lower electronic states, 4 runs (144 to 145 atoms): 36 to 1,142 s each on 16 vCPUs (AMD EPYC).", "a search for a fragment's poses with the learned potential PET-MAD (129 atoms): 104 s on 16 vCPUs (Intel Xeon).", "a search for a fragment's poses among spectators with the learned potential PET-MAD (145 atoms): 427 s on 16 vCPUs (AMD EPYC).", "r²SCAN+rVV10 single point on a slab in our DFT code, with a search for lower electronic states, 2 runs (144 to 145 atoms): 189 to 416 s each on 16 vCPUs (AMD EPYC, Intel Xeon).", "optB88-vdW single point on a slab in our DFT code, with a search for lower electronic states, 2 runs (144 to 145 atoms): 65 to 75 s each on 16 vCPUs (Intel Xeon).", "RPBE single point on a slab in our DFT code, with a search for lower electronic states, 2 runs (144 to 145 atoms): 71 to 88 s each on 16 vCPUs (Intel Xeon).", "rev-vdW-DF2 force constants of an adsorbate by finite differences in our DFT code (145 atoms): 140 s on 16 vCPUs (AMD EPYC)."]}